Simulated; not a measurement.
{"formula": "SrGeP2", "space_group": "C2/c", "property": "effective masses", "method": {"name": "r²SCAN without spin–orbit coupling or phonons, as the bare bands' conductivity masses, averaged over each edge's carriers at 300 K", "program": "The DFT code and BoltzTraP2 26.3.1", "known_error": "In our tests against HSE06 with spin–orbit coupling, r²SCAN's mean masses were 8% off for the electrons of 12 semiconductors and 13% off for the holes of nine, which were mostly too light."}, "notes": ["A carrier's mass is the harmonic mean over directions.", "The distance to the next band is the least at one k-point, among the states within 0.1 eV of the edge.", "Coordinates of k are in the reciprocal axes of the conventional cell.", "The remaining notes are on the crystal's structure and ground state.", "The gap in r²SCAN is typically 20 to 30% too narrow, by our tests."], "structure": {"cell": {"a": 10.6, "b": 10.542, "c": 14.152, "beta": 100.62}, "sites": [["Sr", "8f", 0.0187, 0.1719, 0.3918], ["Sr", "8f", 0.2037, 0.4539, 0.1185], ["Ge", "8f", 0.1028, 0.1875, 0.6581], ["Ge", "8f", 0.1441, 0.4369, 0.8393], ["P", "4e", 0, 0.4187, 0.25], ["P", "4e", 0, 0.9437, 0.25], ["P", "8f", 0.0274, 0.3323, 0.9407], ["P", "8f", 0.1901, 0.045, 0.5605], ["P", "8f", 0.2392, 0.194, 0.2467]], "relaxed_in": "r²SCAN", "starting_structure": "a calculated one from the Alexandria database"}, "values": {"electron_mass_mₑ": 0.52, "electron_masses_by_direction_mₑ": {"at 9° from a": 0.34, "along b": 0.38, "at 9° from the normal to the ab plane": 4.2}, "electron_density_of_states_mass_mₑ": 0.95, "effective_density_of_conduction_states_at_300_K_per_cm3": 2.3e+19, "conduction_bottom_at": "near k = (0.02, 0, 0.23)", "distance_to_the_next_conduction_band_eV": 0.0, "hole_mass_mₑ": 1.6, "hole_masses_by_direction_mₑ": {"normal to the bc plane": 1.2, "along b": 1.4, "along c": 3.3}, "hole_density_of_states_mass_mₑ": 3.4, "effective_density_of_valence_states_at_300_K_per_cm3": 1.6e+20, "valence_top_at": "near k = (0.19, 0.17, −0.11)", "distance_to_the_next_valence_band_eV": 0.0}, "ground_state": {"method": "r²SCAN", "program": "dft", "energy_above_hull_meV_per_atom": 42, "magnetic_order": "none"}, "run_times": {"this_property": ["r²SCAN single point with band energies, 7 runs (32 atoms, 16 k-points): from 9 s (bands at 2 k-points) to 2.2 min (bands at 320 k-points) on 16 vCPUs (AMD EPYC), summing to 7.2 min.", "BoltzTraP2, band interpolation and Boltzmann transport (32 atoms, 13 bands, 661 irreducible k-points): 12 s on 4 vCPUs (AMD EPYC).", "Together these used 1.9 vCPU-hours."]}}